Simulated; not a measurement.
{"material": "GaN with Mg on 16.7% of the cation sites and Hf on 16.7% of the cation sites, as a (0001) film at 0% biaxial strain", "series": ["GaN with 8 Mg on cation sites and 8 X on cation sites, in a cell of 48 formula units, as a film at 0% strain: the element X changes", "GaN with n Mg on cation sites and n Hf on cation sites, in a cell of 48 formula units, as a film at 0% strain: the number n changes", "GaN with 8 X on cation sites and 8 Hf on cation sites, in a cell of 48 formula units, as a film at 0% strain: the element X changes", "GaN with 8 Mg on cation sites and 8 Hf on cation sites, in a cell of 48 formula units, as a film: the strain changes"], "method": "Plane-wave PAW DFT in our DFT code, with static nuclei, in a neutral periodic cell of 48 formula units, Ga32Mg8Hf8N48. Structures were searched with the learned potential PET-MAD, which also proposed the steps, and relaxed on r²SCAN+rVV10's forces at the k-point (¼, ¼, ¼). Values in r²SCAN, PBEsol and LDA are each relaxed again in that functional, on its own lattice, and HSE06's are single points on the r²SCAN+rVV10 structures. Energies, gaps and charges are taken on four k-points that include Γ, after a search for lower electronic states, which also tries spin in the main method, and in the others if the gap is narrow. A gap is between the last filled and the first empty level there, a defect's included. The smooth cutoff is centred at 570 eV, or 510 eV in HSE06. The film is a bulk cell with no surfaces, whose plane is held at this strain from the same composition's stress-free wurtzite phase (positive is tensile). Its height is free. The cations are in one fixed quasi-random arrangement. Coordinations are Hoppe's effective ones, with their weighted bond lengths. The layered structure is the wurtzite's own cell, relaxed with each column's mean buckling held at zero, so it needn't be a minimum. Two cells' levels are lined up by the mean electrostatic potential at their N atoms. There is no vibrational, surface or interface energy.", "known_errors": ["The checks against measurements give mean differences, for r²SCAN+rVV10 unless another method is named. Our marks were set beforehand. A value's is in brackets, and changes between compositions or stresses have to be within 50% of their size, with 80% going the right way.", "The lattice constant a, against AlScN and GaScN films: 0.8% off on 13 values (mark 1%); the changes are 31% off; 9 of 9 go the right way. This met our marks.", "The ratio c/a, against AlScN, AlBN, GaScN and ZnMgO films: 0.9% off on 20 values (mark 1.5%); the changes are 33% off; 12 of 12 go the right way. This met our marks.", "The HSE06 gap, against AlScN, AlBN, AlYN and ZnMgO films: 12% off on 13 values (mark 10%); the changes are 39% off; 7 of 8 go the right way. This missed our marks.", "The dopant's share past which rock salt is lower than wurtzite, against where it first appears in films: 33% off on 4 values (mark 25%). This missed our marks. It's 49% against 35 to 40% in AlScN, 37% against 58% in ZnMgO, and 19% against 30% in AlCrN.", "Other dopants weren't checked, nor the effects of vacancies or strain.", "VASP's r²SCAN+rVV10 differs by 1% on 7 energies (of 339 meV per formula unit on average).", "In undoped crystals, on 33 energies (of 350 meV per formula unit on average), the differences from the RPA are 3% for r²SCAN+rVV10, 5% for r²SCAN, 9% for PBEsol, 6% for LDA and 4% for HSE06.", "A doped cell's stress-free phases are searched twice, the second time harder. So a lower form may remain.", "Another quasi-random arrangement of the dopants changed 36 energies between phases by 5% on average, and 27 meV per formula unit at most."], "energy_over_the_wurtzite_phase_meV_per_formula_unit": {"layered hexagonal (held flat)": {"r²SCAN+rVV10": 344.3, "r²SCAN": 346.3, "PBEsol": 325.7, "LDA": 338.4, "HSE06": 352.9, "methods_agree_on_the_sign": "yes"}}, "lowest_of_these": {"r²SCAN+rVV10": "wurtzite", "r²SCAN": "wurtzite", "PBEsol": "wurtzite", "LDA": "wurtzite", "HSE06": "wurtzite"}, "changes": {"from": "GaN with Mg on 16.7% of the cation sites and Hf on 16.7% of the cation sites, stress-free", "the layered hexagonal (held flat) phase's energy over the wurtzite phase's, in meV per formula unit": {"r²SCAN+rVV10": 114.1, "r²SCAN": 105.4, "PBEsol": 111.0, "LDA": 119.8, "HSE06": 117.2, "methods_agree_on_the_sign": "yes"}, "the wurtzite phase's gap, in eV": {"r²SCAN+rVV10": 0.0, "r²SCAN": 0.0, "PBEsol": 0.0, "LDA": 0.0, "HSE06": 0.0, "methods_agree_on_the_sign": "too close to tell"}, "the wurtzite phase's last filled and first empty levels, in eV": {"HSE06": [0.0, 0.0]}}, "phases": {"wurtzite": {"search": "PET-MAD relaxed 17 starts, of which 17 kept this phase, and r²SCAN+rVV10 refined 1.", "r²SCAN+rVV10": {"a_A": 3.278, "c_A": 5.208, "c_over_a": 1.589, "mean_u": 0.3832, "least_and_most_buckling_of_a_column_A": [0.46, 0.69], "volume_per_cation_site_A3": 24.24, "by_element": {"Ga": {"coordination": 3.9, "bond_A": 1.955, "bader_charge_e": 1.65}, "Mg": {"coordination": 4.0, "bond_A": 2.063, "bader_charge_e": 1.7}, "Hf": {"coordination": 4.0, "bond_A": 2.042, "bader_charge_e": 2.33}, "N": {"coordination": 3.9, "bond_A": 1.985, "bader_charge_e": -1.77}}, "mean_stress_in_the_plane_GPa": 0.0}, "r²SCAN": {"a_A": 3.285, "c_A": 5.223}, "PBEsol": {"a_A": 3.282, "c_A": 5.218}, "LDA": {"a_A": 3.252, "c_A": 5.17}, "gap_eV": {"r²SCAN+rVV10": 2.1, "r²SCAN": 2.1, "PBEsol": 1.63, "LDA": 1.81, "HSE06": 2.9}}, "layered hexagonal (held flat)": {"r²SCAN+rVV10": {"a_A": 3.278, "c_A": 4.875, "c_over_a": 1.487, "mean_u": 0.5, "least_and_most_buckling_of_a_column_A": [0.0, 0.0], "volume_per_cation_site_A3": 22.68, "by_element": {"Ga": {"coordination": 3.2, "bond_A": 1.87, "bader_charge_e": 1.68}, "Mg": {"coordination": 3.5, "bond_A": 1.992, "bader_charge_e": 1.7}, "Hf": {"coordination": 4.1, "bond_A": 2.033, "bader_charge_e": 2.34}, "N": {"coordination": 3.3, "bond_A": 1.911, "bader_charge_e": -1.79}}, "mean_stress_in_the_plane_GPa": -19.3}, "r²SCAN": {"a_A": 3.285, "c_A": 4.917}, "PBEsol": {"a_A": 3.282, "c_A": 4.883}, "LDA": {"a_A": 3.252, "c_A": 4.827}, "gap_eV": {"r²SCAN+rVV10": 1.98, "r²SCAN": 1.95, "PBEsol": 1.51, "LDA": 1.67, "HSE06": 2.72}, "last_filled_and_first_empty_levels'_shifts_from_the_wurtzite_phase_eV": {"HSE06": [0.5, 0.33]}}}, "r²SCAN+rVV10_structure_of_the_wurtzite_phase": {"cell_A": [[9.835, 0.0, 0.0], [0.0, 11.356, 0.0], [0.0, 0.0, 10.417]], "fractional_positions": {"Ga": "0.9941 0.0059 0.9971; 0.1683 0.2417 0.0015; 0.0034 0.1619 0.2501; 0.9951 0.0048 0.5027; 0.1633 0.2483 0.5034; 0.0002 0.1689 0.7495; 0.1689 0.4105 0.7476; 0.9946 0.6714 0.2563; 0.1634 0.9292 0.2519; 0.9977 0.4958 0.5116; 0.9919 0.6679 0.7457; 0.1674 0.9287 0.7503; 0.3289 0.1653 0.2557; 0.5025 0.4057 0.2549; 0.5041 0.2436 0.5080; 0.3368 0.4957 0.0030; 0.5057 0.7543 0.9904; 0.5029 0.9271 0.2550; 0.5112 0.7589 0.5090; 0.4978 0.9155 0.7510; 0.8321 0.2403 0.9952; 0.6672 0.1578 0.2550; 0.6683 0.9978 0.5033; 0.8330 0.2438 0.5052; 0.6672 0.1627 0.7454; 0.8276 0.4120 0.7472; 0.6600 0.5006 0.9919; 0.8337 0.9231 0.2528; 0.6719 0.4999 0.5100; 0.8307 0.7556 0.5060; 0.6688 0.6680 0.7520; 0.8355 0.9220 0.7538", "Mg": "0.1672 0.4084 0.2487; 0.3367 0.0012 0.9988; 0.3368 0.0048 0.4969; 0.3330 0.1620 0.7431; 0.5021 0.4151 0.7456; 0.3386 0.6658 0.7576; 0.6686 0.9952 0.9954; 0.8279 0.7586 0.9945", "Hf": "0.9984 0.4959 0.9887; 0.1576 0.7597 0.9897; 0.1649 0.7567 0.5076; 0.5009 0.2483 0.9950; 0.3340 0.6701 0.2328; 0.3339 0.4952 0.4962; 0.8351 0.4094 0.2505; 0.6701 0.6689 0.2467", "N": "0.9975 0.0012 0.1886; 0.1639 0.2398 0.1878; 0.9973 0.1675 0.4383; 0.1559 0.4165 0.4455; 0.9992 0.0050 0.6883; 0.1568 0.2522 0.6879; 0.0000 0.1716 0.9384; 0.1753 0.4122 0.9414; 0.9964 0.5083 0.1865; 0.1542 0.7572 0.1923; 0.9942 0.6626 0.4457; 0.1533 0.9205 0.4376; 0.9973 0.4987 0.7010; 0.1580 0.7540 0.7031; 0.9942 0.6640 0.9331; 0.1577 0.9278 0.9376; 0.3337 0.9998 0.2025; 0.5029 0.2446 0.1963; 0.3327 0.1816 0.4407; 0.5147 0.4128 0.4418; 0.3337 0.9881 0.6900; 0.5099 0.2449 0.6898; 0.3299 0.1721 0.9419; 0.4977 0.4222 0.9453; 0.3443 0.4945 0.1975; 0.5050 0.7605 0.1869; 0.3390 0.6727 0.4345; 0.5111 0.9131 0.4391; 0.3241 0.4977 0.6859; 0.5095 0.7491 0.6903; 0.3331 0.6646 0.9676; 0.4998 0.9087 0.9351; 0.6685 0.9994 0.1957; 0.8333 0.2400 0.1871; 0.6698 0.1643 0.4416; 0.8346 0.4145 0.4469; 0.6691 0.9978 0.6895; 0.8339 0.2490 0.6905; 0.6726 0.1675 0.9329; 0.8223 0.4096 0.9417; 0.6637 0.4936 0.1878; 0.8389 0.7562 0.1972; 0.6704 0.6650 0.4433; 0.8350 0.9172 0.4421; 0.6764 0.5056 0.6920; 0.8328 0.7535 0.6917; 0.6619 0.6615 0.9427; 0.8434 0.9231 0.9349"}}, "run_times": ["one phase's search with PET-MAD, and its r²SCAN+rVV10 relaxations in our DFT code, 2 runs (96 atoms): 219 to 232 s each on 8 vCPUs (AMD EPYC).", "one phase's r²SCAN+rVV10 relaxations in our DFT code as a clamped film, with starts and steps from PET-MAD (96 atoms): 176 s on 8 vCPUs (Intel Xeon).", "one route's r²SCAN+rVV10 relaxations and elastic bands in our DFT code, with starts and steps from PET-MAD (96 atoms): 796 s on 8 vCPUs (AMD EPYC 9755).", "r²SCAN+rVV10 single points in our DFT code, with a search for lower electronic states and Bader charges (96 atoms): 755 s on 8 vCPUs (AMD EPYC 9755).", "the phases, bands and saddle relaxed again in r²SCAN, in our DFT code, with steps from PET-MAD (96 atoms): 888 s on 8 vCPUs (AMD EPYC 9755).", "r²SCAN single points in our DFT code, with a search for lower electronic states (96 atoms): 442 s on 8 vCPUs (AMD EPYC 9755).", "the phases, bands and saddle relaxed again in PBEsol, in our DFT code, with steps from PET-MAD (96 atoms): 510 s on 8 vCPUs (AMD EPYC 9755).", "PBEsol single points in our DFT code, with a search for lower electronic states (96 atoms): 87 s on 8 vCPUs (AMD EPYC 9755).", "the phases, bands and saddle relaxed again in LDA, in our DFT code, with steps from PET-MAD (96 atoms): 632 s on 8 vCPUs (AMD EPYC 9755).", "LDA single points in our DFT code, with a search for lower electronic states (96 atoms): 115 s on 8 vCPUs (AMD EPYC 9755).", "HSE06 single points in our DFT code, with a search for lower electronic states (96 atoms): 35 s on one H100."]}